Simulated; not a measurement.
{"what": "Modifying a surface, as before an etch: added Cl, on bare Cu(110)", "coverage": "2 Cl atoms in the cell, which is 2.8 per nm², or 1/4 for each (1×1) cell of the unreconstructed face", "series": "The coverage changes, through 1, 2, 4, 6, 8 and 12 in the cell.", "method": "Plane-wave PAW DFT in our DFT code, with a smooth cutoff centred on 570 eV, a Γ-centred 3×5 mesh, a dipole correction, and Gaussian smearing of 0.2 eV, extrapolated to zero. Slabs and gases were relaxed in r²SCAN+rVV10. RPBE and rev-vdW-DF2 are single points on the r²SCAN+rVV10 structures and lattice, and of those only rev-vdW-DF2 has dispersion. The cell keeps the untreated lattice, so a modified layer can be strained. Energies have no zero-point, thermal or spin–orbit terms, and none is a barrier. Each slab's energy had a search for lower electronic states, spin-polarised ones included. Each gas is the lowest of a few shapes, in each functional's own lowest spin, which needn't be the measured ground state.", "starting_surface": "Cu₆₄, over 71.7 Å². The slab was cut from the bulk crystal, with 8 atomic layers. The lowest 3 are held at the bulk's places.", "search": "Basin hopping with short anneals, on the learned potentials PET-MAD-XS and PET-MAD-S (1.6), which have no spin, tried 6,804 structures, with the added atoms on the surface, in its bonds and beneath it. The lowest structures with other added elements were also tried here, first on a learned potential. The surface's own atoms could move, but none was added or lost. A structure didn't count if a molecule had come off, if two like added atoms had bonded, if one lay among the held atoms, or if it stood over 6 Å above the starting top. DFT calculated 16 of them and relaxed 3, with PET-MAD-S choosing the optimiser's steps. DFT ranked them without spin, apart from the few that had a search for lower states, and then tried 3 of the others again with spin. The lowest in this cell needn't be the real surface's form, nor one that it can reach.", "known_errors": "This kind's check against measurements passed for structures, and missed for energies and levels. In r²SCAN+rVV10, 25 bond lengths of adatoms on metals, Si and Ge were off by a mean 1.3% (0.03 Å), and the commonest site was right in all 30 layers, though for I on Ni(100) the lowest structure was a rebuilt one, and not the measured overlayer. It overbound H, O, Cl and I on metals by a mean 12% of the bond to the free atom (0.41 eV in 14 cases, against a mark of 8%), and by 28% in the four with a halogen. On those 14, rev-vdW-DF2 erred by 12% and RPBE by 5%. They take the lowest calculated coverage, which can be below the measured one. In r²SCAN+rVV10, eight changes of a work function, ionisation energy or electron affinity were off by a mean 38% (0.51 eV, against a mark of 25%), and 11 of 12 measured signs were right. The largest error was 87% (2.6 eV), for O on diamond, where the search found a rebuilt layer that the real surface needn't have. Against nine measured enthalpies of reactions among main-group gases, the bare electronic energies were off by a mean 2% (0.16 eV) in r²SCAN+rVV10, 8% in RPBE, 5% in rev-vdW-DF2 and 2% in HSE06. Against four of tungsten's fluorides, which also lack spin–orbit coupling, r²SCAN+rVV10 overbound by a mean 7% (0.9 eV). Removal energies haven't been checked against measurements, and aren't etch rates. They can jump by several eV between coverages, with how well the hole heals. Of about 1,600 whose remaining atoms another calculation also reached, a fifth were over 10% lower with the rest in its lowest known form. RPBE's removal energies can be far below the others'. In one test each on Si, TiN and HfO₂, relaxing the slabs in RPBE at its own volume raised them by 1, 5 and 19% (up to 0.65 eV), which closed under a fifth of that difference. A second search, twice as hard and from another seed, ended over 0.05 eV a cell above or below the first in 3 of 78 plain overlayers, and in 33 of 76 rebuilt layers. Those 33 differed by a median 3% of the mean reaction energy (0.04 eV), and four by over 10%. On the same structures and one k-point, VASP differed from our DFT code by a mean 0.7% in both 173 reaction energies (0.01 eV) and 100 removal energies (0.03 eV).", "lowest_structure_in_r²SCAN+rVV10": "The added atoms lie on the surface, and break none of its back bonds.", "reaction_energies_eV (negative is downhill)": [{"reaction": "1/2 Cl₂(g) → Cl(surface)", "mean_from_the_starting_surface": {"r²SCAN+rVV10": -2.56, "RPBE": -1.84, "rev-vdW-DF2": -2.2}, "methods_on_its_sign": "they agree", "mean_from_1_to_2_in_the_cell": {"r²SCAN+rVV10": -2.58, "RPBE": -1.83, "rev-vdW-DF2": -2.21}}, {"reaction": "Cl(g) → Cl(surface)", "mean_from_the_starting_surface": {"r²SCAN+rVV10": -3.87, "RPBE": -3.13, "rev-vdW-DF2": -3.61}, "methods_on_its_sign": "they agree"}, {"reaction": "HCl(g) → Cl(surface) + 1/2 H₂(g)", "mean_from_the_starting_surface": {"r²SCAN+rVV10": -1.6, "RPBE": -0.93, "rev-vdW-DF2": -1.34}, "methods_on_its_sign": "they agree"}], "taking_off_an_atom": {"about": "The energy to take one atom of the surface into the gas, alone or with ligands from within 5 Å. PET-MAD-S ranked up to 12 unlike atoms that have enough within that reach, mostly with only their own and the nearest others, and DFT relaxed what the easiest of those left behind. That had no further search, so each value is an upper bound on its reaction's energy in this cell. A lone atom was taken from a modified site. Bonds and moves are net changes, since a like atom can drop into the hole. Only these products were tried.", "from_this_surface": [{"leaves_as": "Cu(g)", "its_unpaired_electrons_in_r²SCAN+rVV10": 1, "energy_eV": {"r²SCAN+rVV10": 4.51, "RPBE": 3.29, "rev-vdW-DF2": 3.92}, "methods_on_the_sign": "they agree", "bonds_cut": {"Cu–Cu": 7, "Cu–Cl": 1}, "net_bonds_gained_by_the_rest": {"Cu–Cl": 1}, "atoms_tried": 2, "largest_move_of_the_rest_Å": 2.0}, {"leaves_as": "CuCl(g)", "its_unpaired_electrons_in_r²SCAN+rVV10": 0, "energy_eV": {"r²SCAN+rVV10": 4.42, "RPBE": 2.77, "rev-vdW-DF2": 3.72}, "methods_on_the_sign": "they agree", "bonds_cut": {"Cu–Cu": 7, "Cu–Cl": 1}, "its_ligands": "It had 1 of its 1 ligand already.", "atoms_tried": 5, "largest_move_of_the_rest_Å": 0.12}, {"leaves_as": "CuCl₂(g)", "its_unpaired_electrons_in_r²SCAN+rVV10": 1, "energy_eV": {"r²SCAN+rVV10": 5.08, "RPBE": 3.17, "rev-vdW-DF2": 4.36}, "methods_on_the_sign": "they agree", "bonds_cut": {"Cu–Cu": 7, "Cu–Cl": 4}, "its_ligands": "It had none of its 2 ligands, and took 2 from other atoms.", "atoms_tried": 3, "largest_move_of_the_rest_Å": 0.11}], "from_the_starting_surface": [{"leaves_as": "Cu(g)", "its_unpaired_electrons_in_r²SCAN+rVV10": 1, "energy_eV": {"r²SCAN+rVV10": 4.51, "RPBE": 3.31, "rev-vdW-DF2": 3.91}, "methods_on_the_sign": "they agree", "bonds_cut": {"Cu–Cu": 7}, "atoms_tried": 3, "largest_move_of_the_rest_Å": 0.06}]}, "the_modified_layer": {"about": "All in r²SCAN+rVV10, as means over each group. For the surface's own atoms, two numbers are the values before and after the modification. Bonds are judged by distance. A back bond joins two of the starting surface's atoms, other than H and terminal groups, and counts as broken once it's 25% longer or another atom has gone into it. ICOHP (more negative for a stronger covalent bond, and not a bond energy) and the bond order ICOBI come from our DFT code's own, still provisional projection, and compare only between bonds of the same elements. Bader's charges are left out where their basins are in doubt. Löwdin's depend on the projection, and show only trends.", "added_atoms": [{"atoms": "2 Cl, bonded to 2 Cu", "height_over_those_Å": 1.82, "Bader_charge_e": -0.54, "Löwdin_charge_e": -0.5, "Cl–Cu": {"length_Å": 2.228, "ICOHP_eV": -1.86, "ICOBI": 0.25}}], "lowest_and_highest_added_atom_over_the_starting_top_Å": [1.88, 1.88], "mean_distance_to_the_nearest_like_added_atom_Å": {"Cl": 4.32}, "the_surface's_atoms": [{"atoms": "4 Cu, bonded to 1 Cl of the added atoms", "rise_Å": 0.07, "Bader_charge_e": [0.0, 0.22], "change_of_Löwdin_charge_e": 0.2, "back_bonds_an_atom": {"before": 7.0, "kept": 7.0}, "kept_back_bonds": {"to": "Cu", "length_Å": [2.474, 2.516], "ICOHP_eV": [-0.93, -0.84], "ICOBI": [0.142, 0.126]}}], "broken_back_bonds_in_the_cell": 0}, "levels_eV": {"work_function_before_and_after": {"r²SCAN+rVV10": [4.54, 5.36], "RPBE": [4.3, 5.12], "rev-vdW-DF2": [4.73, 5.48]}, "its_change": {"r²SCAN+rVV10": 0.82, "RPBE": 0.83, "rev-vdW-DF2": 0.75}}, "other_structures": {"others_that_r²SCAN+rVV10_relaxed_to_within_0.01_to_0.2_eV_a_cell": 1, "some_with_other_sites_or_bonds (which needn't be the next lowest)": [{"r²SCAN+rVV10_energy_above_this_one_eV_a_cell": 0.56, "added_atoms": "1 Cl bonded to 2 Cu; 1 Cl bonded to 3 Cu. Broken bonds of the surface's own: 9. New ones: 5."}]}, "structure": {"about": "Relaxed in r²SCAN+rVV10, in Cartesian Å, and without its 32 deepest atoms.", "cell": [[10.07, 0.0, 0.0], [0.0, 7.121, 0.0], [0.0, 0.0, 28.0]], "added": ["Cl 6.27 3.56 12.61", "Cl 3.80 0.01 12.61"], "others": ["Cu 7.57 3.56 10.80", "Cu 2.49 0.00 10.80", "Cu 5.00 3.56 10.78", "Cu 5.06 0.00 10.78", "Cu 10.05 7.12 10.69", "Cu 0.01 3.56 10.69", "Cu 7.57 0.00 10.69", "Cu 2.50 3.56 10.69", "Cu 8.81 5.33 9.56", "Cu 8.81 1.80 9.56", "Cu 1.26 1.76 9.56", "Cu 1.26 5.36 9.56", "Cu 3.77 1.79 9.54", "Cu 6.29 5.35 9.54", "Cu 6.29 1.77 9.54", "Cu 3.77 5.33 9.54", "Cu 7.55 3.56 8.30", "Cu 2.52 0.00 8.30", "Cu 5.03 0.00 8.30", "Cu 5.04 3.56 8.30", "Cu 7.56 7.12 8.26", "Cu 2.51 3.56 8.26", "Cu 0.00 3.56 8.26", "Cu 10.07 7.12 8.26", "Cu 6.29 5.33 7.02", "Cu 3.78 5.35 7.02", "Cu 6.29 1.79 7.02", "Cu 3.78 1.77 7.02", "Cu 8.81 5.34 7.02", "Cu 8.81 1.78 7.02", "Cu 1.26 1.78 7.02", "Cu 1.26 5.35 7.02"]}, "run_times": ["r²SCAN+rVV10 relaxation of the starting surface in our DFT code, with other functionals' single points (64 atoms): 1,625 s on 16 vCPUs (AMD EPYC).", "r²SCAN+rVV10 relaxations of a gas in our DFT code, with other functionals' single points, 7 runs (1 to 3 atoms): 29 to 643 s each on 8 vCPUs (AMD EPYC).", "relaxations with the treatment undone, on the learned potential PET-MAD-S (1.6): 27 s on 32 vCPUs (Intel Xeon).", "r²SCAN+rVV10 relaxations of the surfaces that products leave behind, in our DFT code, with other functionals' single points, 2 runs (63 to 64 atoms): 877 to 1,821 s each on 32 vCPUs (AMD EPYC).", "basin hopping on the learned potentials PET-MAD-XS and PET-MAD-S (1.6), 2 runs (66 atoms): 410 to 433 s each on 16 vCPUs (AMD EPYC).", "r²SCAN+rVV10 relaxations of a coverage's candidates in our DFT code, with other functionals' single points, 2 runs (66 atoms): 1,975 to 2,236 s each on 32 vCPUs (Intel Xeon).", "relaxations with a learned potential, and not DFT (66 atoms): 1 s on one shared H100."]}